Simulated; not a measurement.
{"formula": "Pb4HgSe5", "space_group": "I4/mmm", "property": "orbital make-up of the electronic states", "method": {"name": "r²SCAN+rVV10, with Löwdin's projections of the states", "program": "our DFT code", "known_error": "In our tests on 61 crystals, our DFT code and VASP agreed within 0.05 eV on a centre and 1 point on a share nine times in ten, but another choice of orbitals often changes a share by 10 to 60% of itself, and typically moves a centre by 0.1 eV, or by 0.3 for an early metal's d and 0.7 for a metal's p."}, "notes": ["Our DFT code projects the states on free atoms' orbitals, made orthogonal by Löwdin's method, and our own script averages over energy, so counts and shares are approximate.", "A shell's centre is the mean energy of the middle 80% of its filled states, over all its element's atoms, and its marks are the means around their 10% and 90% points. Its count includes its share of the bonds, so a formally empty shell has one too.", "Energies are from the Fermi level, and states are counted down to −17 eV. A shell may have gaps between its marks, so its centre is a mean and needn't be a level. Weight in a distant band can pull a mark far out, and the centre too.", "Densities of states are of both spins, and are converged to about 5%, except beside narrow peaks and in dips. Those at the Fermi level are averaged over about 0.1 eV, so beside a steep edge they take in its tail.", "The rest of the states lies in shells that aren't named, such as most elements' outer s, or in no orbital, as between the atoms. Most metals' empty p shells aren't projected on, so their neighbours' counts and shares take in part of that weight.", "These states are calculated without spin–orbit coupling, which would split Hg 5d, Pb 6p and Se 4p."], "structure": {"cell": {"a": 4.316, "c": 30.023}, "sites": [["Pb", "4e", 0, 0, 0.1993], ["Pb", "4e", 0, 0, 0.4038], ["Hg", "2a", 0, 0, 0], ["Se", "2b", 0, 0, 0.5], ["Se", "4e", 0, 0, 0.0929], ["Se", "4e", 0, 0, 0.2988]], "relaxed_in": "r²SCAN+rVV10", "starting_structure": "a calculated one from the Alexandria database"}, "values": {"filled_shells": {"Pb 6s": {"electrons_per_atom": 1.9, "centre_eV": -7.52, "lower_mark_eV": -9.7, "upper_mark_eV": -1.6}, "Pb 6p": {"electrons_per_atom": 1.6, "centre_eV": null, "lower_mark_eV": null, "upper_mark_eV": -1.4}, "Hg 5d": {"electrons_per_atom": 10.0, "centre_eV": -6.65, "lower_mark_eV": -6.9, "upper_mark_eV": -6.2}, "Se 4p": {"electrons_per_atom": 4.6, "centre_eV": -2.48, "lower_mark_eV": -5.7, "upper_mark_eV": -0.8}}, "states_at_the_fermi_level_per_eV_per_atom": 0.035, "mean_states_per_eV_per_atom_in_ranges_from_the_fermi_level": {"−1.5 to 0 eV": 0.52, "−0.3 to 0 eV": 0.13, "0 to 0.3 eV": 0.016, "0 to 1.5 eV": 0.14}, "shares_at_the_fermi_level_percent": {"Se 4p": 57, "Pb 6s": 17, "Pb 6p": 13, "Hg 5d": 1, "the rest": 12}, "states_at_the_fermi_level_per_eV_per_atom_of_its_element": {"Pb 6s": 0.015, "Pb 6p": 0.011, "Hg 5d": 0.005, "Se 4p": 0.04}}, "ground_state": {"method": "r²SCAN+rVV10", "program": "our DFT code", "energy_above_hull_meV_per_atom": 44, "magnetic_order": "none"}, "notes_on_the_results": {"notes": ["Part of Pb 6p lies far down, among the s bands, which pull its lower mark down to −12.8 eV, and can pull its centre too, which comes out at −4.12 eV, so neither is given as a value.", "Within 1.5 eV of the Fermi level the density of states, per eV and atom and averaged over about 0.1 eV, is highest (0.79) at −1.15 eV. Within 1.5 eV of the Fermi level it is lowest (0.015) at +0.15 eV."]}, "run_times": {"this_property": ["Our DFT code, r²SCAN+rVV10 single point with density of states (10 atoms, 8×8×8 k-mesh, 15×15×15 k-mesh for the density of states): 41 s on 16 vCPUs (Intel Xeon)."]}}